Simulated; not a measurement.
{"formula": "SmPS4", "space_group": "I4_1/acd", "property": "effective masses", "method": {"name": "r²SCAN without spin–orbit coupling or phonons, as the bare bands' conductivity masses, averaged over each edge's carriers at 300 K", "program": "Our DFT code and BoltzTraP2 26.3.1", "known_error": "We have no test with 4f electrons in the core, and in our tests against HSE06 with spin–orbit coupling, r²SCAN's mean masses were 8% off for the electrons of 12 semiconductors and 13% off for the holes of nine, which were mostly too light."}, "notes": ["A carrier's mass is the harmonic mean over directions.", "The distance to the next band is the least at one k-point, among the states within 0.1 eV of the edge.", "Real 4f levels, which are left out, can lie within the gap, and then take the place of a band edge.", "Spin–orbit coupling splits a degenerate valence top, and can make the holes' density-of-states mass lighter.", "Coordinates of k are in the reciprocal axes of the conventional cell.", "The remaining notes are on the crystal's structure and ground state.", "Sm is calculated as trivalent, with its 4f electrons held in the core, so their moment and levels are left out. Its PAW file is pslibrary's, regenerated with an added f projector that was set by agreement with VASP.", "Sm's empty 4f level may really lie below the conduction band, and narrow the gap.", "The gap in r²SCAN is usually too narrow, unless a real 4f level lies inside it."], "caution": "The crystal's structure or ground state is in some doubt; see the notes after the results.", "values": {"electron_mass_mₑ": 2.0, "electron_masses_by_direction_mₑ": {"in the ab plane": 2.2, "along c": 1.6}, "electron_density_of_states_mass_mₑ": 4.2, "effective_density_of_conduction_states_at_300_K_per_cm3": 2.1e+20, "conduction_bottom_at": "near k = (0.27, 0.07, 1)", "distance_to_the_next_conduction_band_eV": 0.0, "hole_mass_mₑ": 1.9, "hole_masses_by_direction_mₑ": {"in the ab plane": 2.5, "along c": 1.3}, "hole_density_of_states_mass_mₑ": 2.8, "effective_density_of_valence_states_at_300_K_per_cm3": 1.2e+20, "valence_top_at": "zone-boundary point k = (0, 0, 1)", "distance_to_the_next_valence_band_eV": 0.0}, "structure": {"origin_choice": 2, "cell": {"a": 10.862, "c": 19.284}, "sites": [["Sm", "8a", 0, 0.25, 0.375], ["Sm", "8b", 0, 0.25, 0.125], ["P", "16e", 0.0377, 0, 0.25], ["S", "32g", 0.0666, 0.0027, 0.8378], ["S", "32g", 0.0906, 0.1131, 0.0024]], "relaxed_in": "r²SCAN", "starting_structure": "a calculated one from the Materials Project"}, "ground_state": {"method": "r²SCAN", "program": "our DFT code", "energy_above_hull_meV_per_atom": 0, "magnetic_order_without_4f_moments": "none"}, "notes_on_the_results": {"notes": ["Two bands meet at the valence top, to within 5 meV.", "The remaining notes are on the crystal's structure and ground state.", "Learned potentials relaxed some other structures of this formula and put them higher, and DFT didn't calculate them, so one may still be lower."]}, "run_times": {"this_property": ["Our DFT code, r²SCAN single point with band energies, 7 runs (48 atoms, 16 k-points): from 10 s (bands at 1 k-point) to 2.5 min (bands at 320 k-points) on 16 vCPUs, summing to 8.3 min.", "BoltzTraP2, band interpolation and Boltzmann transport (48 atoms, 15 bands, 346 irreducible k-points): 9 s on 4 vCPUs (AMD EPYC).", "Together these used 2.2 vCPU-hours."]}}